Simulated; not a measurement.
{"film": "amorphous In–Ga oxide (In:Ga = 1:2)", "defect": "one H in an oxygen vacancy", "method": "Plane-wave PAW DFT in VASP 6.6.1, with the potentials In_d, Ga_d_GW, Zn, O and H, at 450 eV, in a periodic amorphous cell of about 72 metal atoms, made self-consistent at the one k-point (¼, ¼, ¼). Each run begins with a rough one in PBEsol, which in a charged cell gives a BRMIX warning, as it starts from neutral atoms. Every run is a single point at a structure that r²SCAN relaxed in our DFT code, in a cell that a learned potential had quenched. A defect's structure is a minimum from a search about one site. It needn't be the lowest there, nor its charge the stable one. The cell has one defect for about 100 O, and a uniform background cancels any charge. Its O are matched to the perfect film's by the least movement, which also names any vacant site, and a distance from the defect is from the nearest of that site and its H. r²SCAN and LAK are meta-GGAs, and HSE06 is a screened hybrid. A quadrupole coupling, as NMR sees it, is C_Q = eQV_zz/h, where V_zz is the largest principal value in size of the electric field gradient at the nucleus, with the atoms at rest and no spin. η is that tensor's asymmetry, from 0 to 1, and near 1 the sign of C_Q means little. Q is 2.85783 for ²H, −25.58 for ¹⁷O, 772 for ¹¹⁵In, 107 for ⁷¹Ga and 122 for ⁶⁷Zn, in mb (Pyykkö, Mol. Phys. 116, 1328, 2018), the last good to 8%. The cores are frozen, so their polarisation is left out. The atoms described are any H, any hydroxyl's O, the nearest metal to any H on metal and, where electrons are trapped, the nearby metal or pair of metals whose spheres gain most s electrons in r²SCAN. Beside an H, those must also match the metals that hold the electrons in our DFT code. If that leaves no O or no metal, the most changed one is added, which is that within 4 Å whose 1s level the defect moves most, up or down. In, Ga and Zn count as bonded to O within 2.65, 2.35 and 2.5 Å, and to H within 2.45, 2.2 and 2.25, and H to O within 1.3.", "film's_making": "The film is modelled by 8 cubic, periodic and stoichiometric cells of 180 atoms, with no surface and no hydrogen of their own. A learned potential cooled each from a melt, at 10 K/ps from 1,900 to 700 K, at no pressure. r²SCAN relaxed the cells to zero pressure, though a cube keeps a shear stress of about 1 GPa, and aged them: it put a vacancy (neutral, and +2) or a proton at each O, or a hydride beside each metal atom, relaxed, undid that and relaxed again, and kept any form that was over 0.04 eV lower with no O–O or metal–metal bond. A wider search can still find lower ones. A sputtered or ALD film isn't made so, and its structure may differ.", "known_errors": "Against PySCF's r²SCAN with all electrons in 11 small molecules, the gradients at In, Ga and Zn were on average 10 to 12% too small with the usual potentials, and 2 to 4% with semicore ones, which free the next s and p shells. With either they were about 4% too small at O, and 3% too large at H. In four cells of amorphous InGaZnO₄, semicore potentials raised In's by 10%, Ga's by 9% and Zn's by 4%. No value here is corrected for that. In five defects' cells with the usual potentials, a cutoff of 600 eV or four k-points moved an element's in r²SCAN by under 1% on average. No larger cell was tried, and no second code has repeated a film.", "lab_check": "Against seven measured couplings of Zn, Ga and O in crystalline oxides and hydroxides, r²SCAN's median miss was 20%, which misses our bar of 15%, LAK's 20% and HSE06's 18%. r²SCAN's were 20 to 26% too small at three Ga, 43% at the one Zn, and up to 17% too large at three O. With semicore potentials, which we tried afterwards, its median miss was 18%. We found none at In or H, or in a film.", "series": "Quadrupole couplings: single H atoms in oxygen vacancies in amorphous In–Ga oxide (In:Ga = 1:2)", "cell": {"name": "cell 7, site 89", "atoms_with_no_defect": "In24 Ga48 O108", "side_Å": 13.11, "film's_density_g/cm³": 5.82}, "charge": "−1", "hydrogen_is": "H on metal", "metals_about_the_vacant_site_in_the_perfect_film": "Ga3", "atoms_within_4_Å_of_the_defect_or_described_below,_by_their_numbers_in_this_cell,_xyz_in_Å": "the vacant site: 0.00 -0.06 -0.17; H 179: 0.00 0.00 0.00; Ga 70: 1.59 0.04 -0.16; Ga 41: -1.62 0.92 0.73; O 114: -2.36 -0.78 0.42; O 162: -0.49 1.30 2.14; O 100: 2.05 -1.75 -0.08; O 119: 1.93 1.23 -1.48; O 125: -1.80 1.89 -0.87; Ga 44: -2.22 -1.63 -1.25; O 131: 2.57 0.77 1.26; O 143: -1.73 -0.35 -2.56; O 108: -0.16 -1.90 2.30; In 9: 0.37 -3.00 0.66; In 23: 0.80 -0.25 3.08; O 73: 1.05 -1.11 -3.00; O 76: -1.09 -3.07 -0.87; In 6: 1.33 0.99 -3.47; Ga 65: -2.89 1.11 -2.19; O 139: -3.29 1.61 1.34; O 173: 0.28 3.79 -1.01; In 1: -4.25 -2.30 -2.57", "about_this_form": ["Its H is bonded as at charge +1, and metals nearby trap the two further electrons. Except in Ga-rich films with no In, such forms nearly always lie over their site's form at +1 in HSE06, even with the Fermi level at the conduction edge.", "The film doesn't go back once this defect is undone, so its changes include a lasting rearrangement."], "nuclei": [{"nucleus": "²H of atom 179", "is": "an H on metal", "neighbours_(and_how_many_O_each_metal_has)": "Ga at 1.59 Å (3 O), Ga at 2.00 Å (4 O); nearest O at 2.52 and 2.55 Å", "C_Q_MHz": {"r²SCAN": 0.084, "LAK": 0.088, "HSE06": 0.086}, "η": {"r²SCAN": 0.11, "LAK": 0.11, "HSE06": 0.12}}, {"nucleus": "¹⁷O of atom 114", "is": "the most changed O within 4 Å", "neighbours_(and_how_many_O_each_metal_has)": "Ga at 1.88 Å (3 O), Ga at 1.88 Å (4 O), Ga at 1.92 Å (4 O)", "from_the_defect_Å": 2.52, "in_the_perfect_film": "Ga at 1.84 Å (4 O), Ga at 1.89 Å (5 O), Ga at 2.11 Å (5 O)", "moved_from_there_Å": 0.18, "in_the_perfect_film_in_r²SCAN": {"C_Q_MHz": 4.5, "η": 0.64}, "C_Q_MHz": {"r²SCAN": 5.86, "LAK": 5.56, "HSE06": 6.01}, "η": {"r²SCAN": 0.1, "LAK": 0.09, "HSE06": 0.11}}, {"nucleus": "⁷¹Ga of atom 70", "is": "the nearest metal to an H on metal", "neighbours": "O at 1.81, 1.85 and 1.87 Å; H at 1.59 Å; nearest metal In at 3.35 Å", "from_the_defect_Å": 1.59, "in_the_perfect_film": "O at 1.82, 1.83, 1.86 and 1.86 Å; nearest metal Ga at 3.13 Å", "moved_from_there_Å": 0.27, "in_the_perfect_film_in_r²SCAN": {"C_Q_MHz": 12.4, "η": 0.87}, "C_Q_MHz": {"r²SCAN": 18.6, "LAK": 18.5, "HSE06": 19.0}, "η": {"r²SCAN": 0.5, "LAK": 0.52, "HSE06": 0.53}}, {"nucleus": "¹¹⁵In of atom 1", "is": "a metal with a share of the trapped electrons", "neighbours": "O at 2.08, 2.12 and 2.17 Å; nearest metal Ga at 2.51 Å", "from_the_defect_Å": 5.37, "in_the_perfect_film": "O at 2.11, 2.11, 2.11, 2.18 and 2.24 Å; nearest metal Ga at 2.97 Å", "moved_from_there_Å": 0.3, "s_electrons_gained_in_r²SCAN": 0.2, "in_the_perfect_film_in_r²SCAN": {"C_Q_MHz": -209, "η": 0.62}, "C_Q_MHz": {"r²SCAN": -412, "LAK": -425, "HSE06": -434}, "η": {"r²SCAN": 0.62, "LAK": 0.59, "HSE06": 0.61}}, {"nucleus": "⁷¹Ga of atom 44", "is": "a metal with a share of the trapped electrons", "neighbours": "O at 1.87, 1.88 and 1.90 Å; nearest metal In at 2.51 Å", "from_the_defect_Å": 2.92, "in_the_perfect_film": "O at 1.84, 1.85, 1.91, 2.03 and 2.11 Å; nearest metal Ga at 2.87 Å", "moved_from_there_Å": 1.32, "s_electrons_gained_in_r²SCAN": 0.12, "in_the_perfect_film_in_r²SCAN": {"C_Q_MHz": 14.9, "η": 0.34}, "C_Q_MHz": {"r²SCAN": 14.6, "LAK": -15.3, "HSE06": 14.9}, "η": {"r²SCAN": 0.98, "LAK": 0.97, "HSE06": 0.98}}], "other_atoms_within_4_Å": {"columns": "the atom (and its neighbours), its distance from the defect in Å, C_Q in MHz in the perfect film in r²SCAN, the same here in r²SCAN, LAK and HSE06, and η here in r²SCAN", "rows": ["Ga 41 (4 O and 1 H, was 5 O) 2.00 12.5 -14.0 -14.2 -14.7 0.40", "O 162 (InGa2) 2.55 5.45 5.57 5.23 5.78 0.74", "O 100 (InGa2) 2.66 -4.12 4.50 4.19 4.69 0.78", "O 119 (InGa2) 2.67 4.76 5.04 4.67 5.27 0.67", "O 125 (Ga3) 2.74 6.66 6.73 6.34 6.90 0.16", "O 131 (InGa2) 2.96 4.49 -3.42 -3.22 3.60 0.99", "O 143 (InGa2, was In2Ga2) 2.96 3.23 6.14 5.78 6.38 0.44", "O 108 (In3) 2.99 5.62 5.51 5.12 5.75 0.52", "In 9 (5 O) 3.08 -258 189 187 198 0.88", "In 23 (5 O) 3.19 -288 278 277 293 0.56", "O 73 (In2Ga, was InGa2) 3.20 -3.65 -4.97 -4.78 -5.11 0.90", "O 76 (InGa2) 3.28 4.04 4.11 3.82 4.26 0.31", "In 6 (6 O, was 5 O) 3.70 311 -253 -250 -269 0.37", "Ga 65 (4 O) 3.71 -14.8 -14.9 -14.8 -15.6 0.73", "O 139 (Ga3) 3.90 5.25 5.49 5.16 5.66 0.59", "O 173 (InGa2) 3.93 4.29 4.89 4.57 5.06 0.19"]}, "run_times": ["r²SCAN ground state, with core levels and field gradients, in VASP, 2 runs (180 atoms): 566 to 671 s each on 16 vCPUs (AMD EPYC, Intel Xeon).", "LAK ground state, with core levels and field gradients, in VASP (180 atoms): 962 s on 16 vCPUs (AMD EPYC).", "HSE06 ground state, with core levels and field gradients, in VASP (180 atoms): 3,355 s on 16 vCPUs (Intel Xeon)."]}